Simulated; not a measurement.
{"material": "monolayer SnSe₂ on Ru(0001)", "family": "contacts to monolayer semiconductors", "design": {"channel": "SnSe2", "contact": "Ru", "face": null}, "system": "monolayer SnSe₂ on Ru(0001)", "channel": "SnSe₂", "contact": "Ru", "contact_structure": "hcp", "contact_face": "(0001)", "method": "One unstrained sheet on a slab of the contact, relaxed in r²SCAN+rVV10 by our DFT code, with 0.1 eV of Gaussian smearing, from a structure that the learned potential PET-MAD had chosen and relaxed. The free sheet's HSE06 band edges, with spin–orbit shifts from r²SCAN in VASP, are placed by the electrostatic potential at the sheet's innermost atoms. The values are the cells' weighted mean.", "check_against_measurements": {"summary": "Against published spectra of 18 monolayers on clean conductors (such as those of Bruix et al.), hole barriers were 0.20 eV off (root mean square, and 0.64 at worst), and the change from one channel to another 0.13 eV off, while three monolayer transistors' electron barriers (Xing et al. and Liu et al.) were 0.16 to 0.63 eV under the calculated ones. The change from one contact to another is much less sure: in those spectra it was 0.23 eV off, no better than predicting no change (0.20), and in devices, mostly of thicker flakes that were calculated as one sheet, it was 0.34 eV off against 0.42, a gain that rests on one laboratory's series, with only 5 of 14 large calculated changes measured at half their size or more. One more measured contact gave no result, as its relaxation didn't settle. A later comparison, with one spectrum each of MoSSe, WSSe, PtTe₂, phosphorene, arsenene and PbI₂ (such as that of Sakano et al.), was worse: their hole barriers were 0.38 eV off (0.73 for phosphorene), and a change of channel 0.41 eV, against 0.73 for predicting none. Beyond those, only the dichalcogenides of Mo and W, PtSe₂, InSe and GaSe were compared. The other properties, the metallic compounds and most of the other contacts weren't.", "properties": {"electron barrier": {"bar": "missed, with an error of 0.23 eV in a change of contact in spectra, against 0.20 for predicting no change, though it met the bar in devices and, over all the spectra, for a change of channel", "least_change_taken_as_resolved": "0.45 eV"}, "hole barrier": {"bar": "missed, with an error of 0.23 eV in a change of contact in spectra, against 0.20 for predicting no change, though it met the bar in devices and, over all the spectra, for a change of channel", "least_change_taken_as_resolved": "0.45 eV"}}, "failed": {"a barrier's change between two contacts, against spectra": "an error in a change of 0.23 eV, against a bar of 0.40 and 0.20 for predicting no change, though it beat that against devices"}}, "limits": "This is an ideal, clean and static contact to an undoped sheet, unlike a metal that is evaporated straight onto one. The free sheet's edges are moved rigidly, which leaves out the contact's screening of the gap and the mixing of their states. Barriers read from transistors can be far lower. Only pure Fe, Co and Ni have spin, and no charge density wave is looked for, though a contact's free top layer can relax into one. The sheet can shift one thin slab's work function by up to about 0.3 eV.", "caution": "Some of these results are doubtful; see the notes after them.", "definitions": "The electron barrier is the sheet's conduction edge less the Fermi level, and the hole barrier the Fermi level less its valence edge. The spacing is between the two facing planes of atoms. The work of separation parts the two without letting either relax.", "free_sheet": {"structure": "1T", "lattice_A": [3.816, 3.816], "ionisation_energy_eV": 6.482, "electron_affinity_eV": 5.047}, "values": {"electron_barrier_eV": 0.3, "hole_barrier_eV": 1.135, "work_function_of_slab_underside_eV": 5.109, "vacuum_level_change_on_adding_sheet_eV": 0.223, "rigid_work_of_separation_J_per_m2": 5.507, "spacing_between_outer_planes_A": 1.889}, "cells": [{"contact_thickness": "5 planes", "contact_strains": [0.0425, -0.0393], "area_A2": 126.12, "weight": 0.5, "values": {"electron_barrier_eV": 0.289, "hole_barrier_eV": 1.146, "work_function_of_slab_underside_eV": 5.087, "vacuum_level_change_on_adding_sheet_eV": 0.234, "rigid_work_of_separation_J_per_m2": 5.555, "spacing_between_outer_planes_A": 1.886}, "largest_force_eV_per_A": 0.018, "structure_from_learned_potential": {"cell_A": [[-1.908, 9.915, 0.0], [-11.449, -6.61, 0.0], [0.0, 0.0, 29.204]], "symbols": ["Sn", "Se", "Se", "Sn", "Se", "Se", "Sn", "Se", "Se", "Sn", "Se", "Se", "Sn", "Se", "Se", "Sn", "Se", "Se", "Sn", "Se", "Se", "Sn", "Se", "Se", "Sn", "Se", "Se", "Sn", "Se", "Se", "Ru", "Ru", "Ru", "Ru", "Ru", "Ru", "Ru", "Ru", "Ru", "Ru", "Ru", "Ru", "Ru", "Ru", "Ru", "Ru", "Ru", "Ru", "Ru", "Ru", "Ru", "Ru", "Ru", "Ru", "Ru", "Ru", "Ru", "Ru", "Ru", "Ru", "Ru", "Ru", "Ru", "Ru", "Ru", "Ru", "Ru", "Ru", "Ru", "Ru", "Ru", "Ru", "Ru", "Ru", "Ru", "Ru", "Ru", "Ru", "Ru", "Ru", "Ru", "Ru", "Ru", "Ru", "Ru", "Ru", "Ru", "Ru", "Ru", "Ru", "Ru", "Ru", "Ru", "Ru", "Ru", "Ru", "Ru", "Ru", "Ru", "Ru", "Ru", "Ru", "Ru", "Ru", "Ru", "Ru", "Ru", "Ru", "Ru", "Ru", "Ru", "Ru", "Ru", "Ru", "Ru", "Ru", "Ru", "Ru", "Ru", "Ru", "Ru", "Ru", "Ru", "Ru", "Ru", "Ru", "Ru", "Ru", "Ru", "Ru"], "positions_A": [[-15.03, -3.167, 20.396], [-14.98, -1.009, 22.039], [-12.257, -2.396, 17.337], [-16.925, -0.055, 20.424], [-16.824, 2.331, 21.636], [-15.114, 0.78, 17.433], [-10.963, -3.163, 20.328], [-11.162, -1.088, 22.066], [-8.517, -1.356, 17.413], [-13.055, -0.103, 20.404], [-13.068, 2.274, 21.632], [-11.762, 0.714, 17.373], [-14.934, 3.344, 19.977], [-14.88, 5.511, 21.602], [-12.757, 4.495, 17.426], [-9.26, 0.104, 20.576], [-9.246, 2.28, 22.162], [-8.047, 1.756, 17.428], [-10.957, 3.312, 20.327], [-11.09, 5.499, 21.907], [-9.439, 4.727, 17.35], [-5.533, 0.195, 20.379], [-5.328, 2.274, 22.099], [-3.538, 1.518, 17.442], [-7.306, 3.416, 20.682], [-7.294, 5.639, 22.204], [-5.284, 4.428, 17.358], [-9.114, 6.671, 20.514], [-9.209, 8.89, 22.028], [-7.102, 8.502, 17.359], [-9.216, -5.293, 15.562], [-11.399, -3.852, 15.595], [-6.903, -3.955, 15.399], [-9.129, -2.447, 15.386], [-11.307, -0.939, 15.552], [-4.635, -2.665, 15.389], [-6.838, -1.24, 15.56], [-8.958, 0.33, 15.611], [-11.189, 1.834, 15.372], [-2.331, -1.341, 15.398], [-4.487, 0.172, 15.612], [-6.726, 1.68, 15.391], [-8.867, 3.118, 15.571], [-0.05, 0.034, 15.409], [-2.257, 1.49, 15.378], [-4.413, 2.93, 15.621], [-6.639, 4.489, 15.388], [-2.184, 4.291, 15.394], [-4.33, 5.856, 15.605], [-2.046, 7.199, 15.595], [-9.858, -3.856, 13.369], [-12.053, -2.368, 13.369], [-7.569, -2.534, 13.369], [-9.763, -1.047, 13.369], [-11.957, 0.441, 13.369], [-5.279, -1.212, 13.369], [-7.473, 0.275, 13.369], [-9.668, 1.763, 13.369], [-11.862, 3.25, 13.369], [-2.989, 0.11, 13.369], [-5.184, 1.597, 13.369], [-7.378, 3.085, 13.369], [-9.572, 4.572, 13.369], [-0.7, 1.432, 13.369], [-2.894, 2.919, 13.369], [-5.088, 4.407, 13.369], [-7.283, 5.894, 13.369], [-2.798, 5.728, 13.369], [-4.993, 7.216, 13.369], [-2.703, 8.538, 13.369], [-9.159, -5.288, 11.223], [-11.353, -3.801, 11.223], [-6.869, -3.966, 11.223], [-9.063, -2.479, 11.223], [-11.258, -0.992, 11.223], [-4.579, -2.644, 11.223], [-6.774, -1.157, 11.223], [-8.968, 0.33, 11.223], [-11.162, 1.818, 11.223], [-2.29, -1.322, 11.223], [-4.484, 0.165, 11.223], [-6.678, 1.652, 11.223], [-8.873, 3.14, 11.223], [0.0, 0.0, 11.223], [-2.194, 1.487, 11.223], [-4.389, 2.974, 11.223], [-6.583, 4.462, 11.223], [-2.099, 4.296, 11.223], [-4.293, 5.784, 11.223], [-2.003, 7.106, 11.223], [-9.858, -3.856, 9.067], [-12.053, -2.368, 9.067], [-7.569, -2.534, 9.067], [-9.763, -1.047, 9.067], [-11.957, 0.441, 9.067], [-5.279, -1.212, 9.067], [-7.473, 0.275, 9.067], [-9.668, 1.763, 9.067], [-11.862, 3.25, 9.067], [-2.989, 0.11, 9.067], [-5.184, 1.597, 9.067], [-7.378, 3.085, 9.067], [-9.572, 4.572, 9.067], [-0.7, 1.432, 9.067], [-2.894, 2.919, 9.067], [-5.088, 4.407, 9.067], [-7.283, 5.894, 9.067], [-2.798, 5.728, 9.067], [-4.993, 7.216, 9.067], [-2.703, 8.538, 9.067], [-9.159, -5.288, 7.0], [-11.353, -3.801, 7.0], [-6.869, -3.966, 7.0], [-9.063, -2.479, 7.0], [-11.258, -0.992, 7.0], [-4.579, -2.644, 7.0], [-6.774, -1.157, 7.0], [-8.968, 0.33, 7.0], [-11.162, 1.818, 7.0], [-2.29, -1.322, 7.0], [-4.484, 0.165, 7.0], [-6.678, 1.652, 7.0], [-8.873, 3.14, 7.0], [0.0, 0.0, 7.0], [-2.194, 1.487, 7.0], [-4.389, 2.974, 7.0], [-6.583, 4.462, 7.0], [-2.099, 4.296, 7.0], [-4.293, 5.784, 7.0], [-2.003, 7.106, 7.0]]}, "structure_after_dft": {"cell_A": [[-1.908, 9.915, 0.0], [-11.449, -6.61, 0.0], [0.0, 0.0, 29.204]], "symbols": ["Sn", "Se", "Se", "Sn", "Se", "Se", "Sn", "Se", "Se", "Sn", "Se", "Se", "Sn", "Se", "Se", "Sn", "Se", "Se", "Sn", "Se", "Se", "Sn", "Se", "Se", "Sn", "Se", "Se", "Sn", "Se", "Se", "Ru", "Ru", "Ru", "Ru", "Ru", "Ru", "Ru", "Ru", "Ru", "Ru", "Ru", "Ru", "Ru", "Ru", "Ru", "Ru", "Ru", "Ru", "Ru", "Ru", "Ru", "Ru", "Ru", "Ru", "Ru", "Ru", "Ru", "Ru", "Ru", "Ru", "Ru", "Ru", "Ru", "Ru", "Ru", "Ru", "Ru", "Ru", "Ru", "Ru", "Ru", "Ru", "Ru", "Ru", "Ru", "Ru", "Ru", "Ru", "Ru", "Ru", "Ru", "Ru", "Ru", "Ru", "Ru", "Ru", "Ru", "Ru", "Ru", "Ru", "Ru", "Ru", "Ru", "Ru", "Ru", "Ru", "Ru", "Ru", "Ru", "Ru", "Ru", "Ru", "Ru", "Ru", "Ru", "Ru", "Ru", "Ru", "Ru", "Ru", "Ru", "Ru", "Ru", "Ru", "Ru", "Ru", "Ru", "Ru", "Ru", "Ru", "Ru", "Ru", "Ru", "Ru", "Ru", "Ru", "Ru", "Ru", "Ru", "Ru"], "positions_A": [[-14.98, -3.117, 20.392], [-15.02, -0.988, 22.077], [-12.271, -2.413, 17.298], [-16.917, -0.018, 20.404], [-16.879, 2.362, 21.657], [-15.082, 0.774, 17.391], [-10.976, -3.131, 20.411], [-11.162, -1.062, 22.16], [-8.538, -1.375, 17.365], [-13.054, -0.095, 20.484], [-13.08, 2.283, 21.748], [-11.736, 0.731, 17.336], [-14.924, 3.372, 20.075], [-14.892, 5.54, 21.708], [-12.767, 4.492, 17.382], [-9.326, 0.113, 20.571], [-9.221, 2.303, 22.135], [-8.031, 1.741, 17.385], [-11.006, 3.32, 20.365], [-11.079, 5.52, 21.944], [-9.424, 4.721, 17.293], [-5.569, 0.216, 20.319], [-5.357, 2.318, 22.005], [-3.55, 1.506, 17.399], [-7.341, 3.446, 20.57], [-7.324, 5.656, 22.12], [-5.242, 4.422, 17.294], [-9.163, 6.702, 20.451], [-9.235, 8.913, 21.988], [-7.091, 8.496, 17.307], [-9.226, -5.298, 15.518], [-11.394, -3.872, 15.561], [-6.875, -3.94, 15.385], [-9.12, -2.467, 15.347], [-11.294, -0.944, 15.56], [-4.622, -2.68, 15.371], [-6.852, -1.249, 15.531], [-8.95, 0.33, 15.583], [-11.177, 1.85, 15.352], [-2.321, -1.346, 15.376], [-4.482, 0.188, 15.565], [-6.715, 1.678, 15.361], [-8.853, 3.083, 15.539], [-0.034, 0.026, 15.375], [-2.247, 1.488, 15.357], [-4.395, 2.896, 15.562], [-6.641, 4.488, 15.375], [-2.178, 4.295, 15.363], [-4.302, 5.888, 15.56], [-2.039, 7.191, 15.547], [-9.858, -3.856, 13.343], [-12.053, -2.368, 13.343], [-7.569, -2.534, 13.343], [-9.763, -1.047, 13.343], [-11.957, 0.441, 13.343], [-5.279, -1.212, 13.343], [-7.473, 0.275, 13.343], [-9.668, 1.763, 13.343], [-11.862, 3.25, 13.343], [-2.989, 0.11, 13.343], [-5.184, 1.597, 13.343], [-7.378, 3.085, 13.343], [-9.572, 4.572, 13.343], [-0.7, 1.432, 13.343], [-2.894, 2.919, 13.343], [-5.088, 4.407, 13.343], [-7.283, 5.894, 13.343], [-2.798, 5.728, 13.343], [-4.993, 7.216, 13.343], [-2.703, 8.538, 13.343], [-9.159, -5.288, 11.217], [-11.353, -3.801, 11.217], [-6.869, -3.966, 11.217], [-9.063, -2.479, 11.217], [-11.258, -0.992, 11.217], [-4.579, -2.644, 11.217], [-6.774, -1.157, 11.217], [-8.968, 0.33, 11.217], [-11.162, 1.818, 11.217], [-2.29, -1.322, 11.217], [-4.484, 0.165, 11.217], [-6.678, 1.652, 11.217], [-8.873, 3.14, 11.217], [0.0, 0.0, 11.217], [-2.194, 1.487, 11.217], [-4.389, 2.974, 11.217], [-6.583, 4.462, 11.217], [-2.099, 4.296, 11.217], [-4.293, 5.784, 11.217], [-2.003, 7.106, 11.217], [-9.858, -3.856, 9.082], [-12.053, -2.368, 9.082], [-7.569, -2.534, 9.082], [-9.763, -1.047, 9.082], [-11.957, 0.441, 9.082], [-5.279, -1.212, 9.082], [-7.473, 0.275, 9.082], [-9.668, 1.763, 9.082], [-11.862, 3.25, 9.082], [-2.989, 0.11, 9.082], [-5.184, 1.597, 9.082], [-7.378, 3.085, 9.082], [-9.572, 4.572, 9.082], [-0.7, 1.432, 9.082], [-2.894, 2.919, 9.082], [-5.088, 4.407, 9.082], [-7.283, 5.894, 9.082], [-2.798, 5.728, 9.082], [-4.993, 7.216, 9.082], [-2.703, 8.538, 9.082], [-9.159, -5.288, 7.037], [-11.353, -3.801, 7.037], [-6.869, -3.966, 7.037], [-9.063, -2.479, 7.037], [-11.258, -0.992, 7.037], [-4.579, -2.644, 7.037], [-6.774, -1.157, 7.037], [-8.968, 0.33, 7.037], [-11.162, 1.818, 7.037], [-2.29, -1.322, 7.037], [-4.484, 0.165, 7.037], [-6.678, 1.652, 7.037], [-8.873, 3.14, 7.037], [0.0, 0.0, 7.037], [-2.194, 1.487, 7.037], [-4.389, 2.974, 7.037], [-6.583, 4.462, 7.037], [-2.099, 4.296, 7.037], [-4.293, 5.784, 7.037], [-2.003, 7.106, 7.037]]}}, {"contact_thickness": "6 planes", "contact_strains": [0.0425, -0.0393], "area_A2": 126.12, "weight": 0.5, "values": {"electron_barrier_eV": 0.311, "hole_barrier_eV": 1.124, "work_function_of_slab_underside_eV": 5.131, "vacuum_level_change_on_adding_sheet_eV": 0.212, "rigid_work_of_separation_J_per_m2": 5.459, "spacing_between_outer_planes_A": 1.892}, "largest_force_eV_per_A": 0.037, "structure_from_learned_potential": {"cell_A": [[-1.908, 9.915, 0.0], [-11.449, -6.61, 0.0], [0.0, 0.0, 31.339]], "symbols": ["Sn", "Se", "Se", "Sn", "Se", "Se", "Sn", "Se", "Se", "Sn", "Se", "Se", "Sn", "Se", "Se", "Sn", "Se", "Se", "Sn", "Se", "Se", "Sn", "Se", "Se", "Sn", "Se", "Se", "Sn", "Se", "Se", "Ru", "Ru", "Ru", "Ru", "Ru", "Ru", "Ru", "Ru", "Ru", "Ru", "Ru", "Ru", "Ru", "Ru", "Ru", "Ru", "Ru", "Ru", "Ru", "Ru", "Ru", "Ru", "Ru", "Ru", "Ru", "Ru", "Ru", "Ru", "Ru", "Ru", "Ru", "Ru", "Ru", "Ru", "Ru", "Ru", "Ru", "Ru", "Ru", "Ru", "Ru", "Ru", "Ru", "Ru", "Ru", "Ru", "Ru", "Ru", "Ru", "Ru", "Ru", "Ru", "Ru", "Ru", "Ru", "Ru", "Ru", "Ru", "Ru", "Ru", "Ru", "Ru", "Ru", "Ru", "Ru", "Ru", "Ru", "Ru", "Ru", "Ru", "Ru", "Ru", "Ru", "Ru", "Ru", "Ru", "Ru", "Ru", "Ru", "Ru", "Ru", "Ru", "Ru", "Ru", "Ru", "Ru", "Ru", "Ru", "Ru", "Ru", "Ru", "Ru", "Ru", "Ru", "Ru", "Ru", "Ru", "Ru", "Ru", "Ru", "Ru", "Ru", "Ru", "Ru", "Ru", "Ru", "Ru", "Ru", "Ru", "Ru", "Ru", "Ru", "Ru", "Ru", "Ru", "Ru", "Ru", "Ru", "Ru", "Ru"], "positions_A": [[-15.026, -3.158, 22.527], [-14.989, -1.004, 24.175], [-12.256, -2.398, 19.477], [-16.93, -0.046, 22.558], [-16.833, 2.339, 23.772], [-15.112, 0.778, 19.573], [-10.969, -3.155, 22.479], [-11.166, -1.078, 24.214], [-8.512, -1.352, 19.553], [-13.057, -0.095, 22.55], [-13.072, 2.277, 23.79], [-11.762, 0.712, 19.511], [-14.93, 3.352, 22.129], [-14.887, 5.522, 23.751], [-12.756, 4.495, 19.565], [-9.269, 0.113, 22.716], [-9.244, 2.289, 24.301], [-8.049, 1.756, 19.567], [-10.967, 3.323, 22.48], [-11.097, 5.51, 24.06], [-9.439, 4.727, 19.49], [-5.541, 0.2, 22.508], [-5.331, 2.285, 24.22], [-3.542, 1.521, 19.581], [-7.314, 3.43, 22.812], [-7.299, 5.65, 24.339], [-5.289, 4.429, 19.497], [-9.126, 6.678, 22.654], [-9.216, 8.9, 24.164], [-7.101, 8.503, 19.498], [-9.215, -5.294, 17.701], [-11.399, -3.853, 17.734], [-6.904, -3.956, 17.539], [-9.13, -2.446, 17.526], [-11.307, -0.94, 17.69], [-4.635, -2.666, 17.528], [-6.838, -1.242, 17.7], [-8.959, 0.329, 17.748], [-11.19, 1.834, 17.511], [-2.331, -1.342, 17.539], [-4.487, 0.173, 17.751], [-6.726, 1.679, 17.531], [-8.868, 3.118, 17.709], [-0.05, 0.034, 17.548], [-2.259, 1.491, 17.518], [-4.414, 2.932, 17.759], [-6.639, 4.49, 17.526], [-2.183, 4.29, 17.533], [-4.33, 5.854, 17.744], [-2.045, 7.198, 17.734], [-9.858, -3.856, 15.509], [-12.053, -2.368, 15.509], [-7.569, -2.534, 15.509], [-9.763, -1.047, 15.509], [-11.957, 0.441, 15.509], [-5.279, -1.212, 15.509], [-7.473, 0.275, 15.509], [-9.668, 1.763, 15.509], [-11.862, 3.25, 15.509], [-2.989, 0.11, 15.509], [-5.184, 1.597, 15.509], [-7.378, 3.085, 15.509], [-9.572, 4.572, 15.509], [-0.7, 1.432, 15.509], [-2.894, 2.919, 15.509], [-5.088, 4.407, 15.509], [-7.283, 5.894, 15.509], [-2.798, 5.728, 15.509], [-4.993, 7.216, 15.509], [-2.703, 8.538, 15.509], [-9.159, -5.288, 13.358], [-11.353, -3.801, 13.358], [-6.869, -3.966, 13.358], [-9.063, -2.479, 13.358], [-11.258, -0.992, 13.358], [-4.579, -2.644, 13.358], [-6.774, -1.157, 13.358], [-8.968, 0.33, 13.358], [-11.162, 1.818, 13.358], [-2.29, -1.322, 13.358], [-4.484, 0.165, 13.358], [-6.678, 1.652, 13.358], [-8.873, 3.14, 13.358], [0.0, 0.0, 13.358], [-2.194, 1.487, 13.358], [-4.389, 2.974, 13.358], [-6.583, 4.462, 13.358], [-2.099, 4.296, 13.358], [-4.293, 5.784, 13.358], [-2.003, 7.106, 13.358], [-9.858, -3.856, 11.226], [-12.053, -2.368, 11.226], [-7.569, -2.534, 11.226], [-9.763, -1.047, 11.226], [-11.957, 0.441, 11.226], [-5.279, -1.212, 11.226], [-7.473, 0.275, 11.226], [-9.668, 1.763, 11.226], [-11.862, 3.25, 11.226], [-2.989, 0.11, 11.226], [-5.184, 1.597, 11.226], [-7.378, 3.085, 11.226], [-9.572, 4.572, 11.226], [-0.7, 1.432, 11.226], [-2.894, 2.919, 11.226], [-5.088, 4.407, 11.226], [-7.283, 5.894, 11.226], [-2.798, 5.728, 11.226], [-4.993, 7.216, 11.226], [-2.703, 8.538, 11.226], [-9.159, -5.288, 9.066], [-11.353, -3.801, 9.066], [-6.869, -3.966, 9.066], [-9.063, -2.479, 9.066], [-11.258, -0.992, 9.066], [-4.579, -2.644, 9.066], [-6.774, -1.157, 9.066], [-8.968, 0.33, 9.066], [-11.162, 1.818, 9.066], [-2.29, -1.322, 9.066], [-4.484, 0.165, 9.066], [-6.678, 1.652, 9.066], [-8.873, 3.14, 9.066], [0.0, 0.0, 9.066], [-2.194, 1.487, 9.066], [-4.389, 2.974, 9.066], [-6.583, 4.462, 9.066], [-2.099, 4.296, 9.066], [-4.293, 5.784, 9.066], [-2.003, 7.106, 9.066], [-9.858, -3.856, 7.0], [-12.053, -2.368, 7.0], [-7.569, -2.534, 7.0], [-9.763, -1.047, 7.0], [-11.957, 0.441, 7.0], [-5.279, -1.212, 7.0], [-7.473, 0.275, 7.0], [-9.668, 1.763, 7.0], [-11.862, 3.25, 7.0], [-2.989, 0.11, 7.0], [-5.184, 1.597, 7.0], [-7.378, 3.085, 7.0], [-9.572, 4.572, 7.0], [-0.7, 1.432, 7.0], [-2.894, 2.919, 7.0], [-5.088, 4.407, 7.0], [-7.283, 5.894, 7.0], [-2.798, 5.728, 7.0], [-4.993, 7.216, 7.0], [-2.703, 8.538, 7.0]]}, "structure_after_dft": {"cell_A": [[-1.908, 9.915, 0.0], [-11.449, -6.61, 0.0], [0.0, 0.0, 31.339]], "symbols": ["Sn", "Se", "Se", "Sn", "Se", "Se", "Sn", "Se", "Se", "Sn", "Se", "Se", "Sn", "Se", "Se", "Sn", "Se", "Se", "Sn", "Se", "Se", "Sn", "Se", "Se", "Sn", "Se", "Se", "Sn", "Se", "Se", "Ru", "Ru", "Ru", "Ru", "Ru", "Ru", "Ru", "Ru", "Ru", "Ru", "Ru", "Ru", "Ru", "Ru", "Ru", "Ru", "Ru", "Ru", "Ru", "Ru", "Ru", "Ru", "Ru", "Ru", "Ru", "Ru", "Ru", "Ru", "Ru", "Ru", "Ru", "Ru", "Ru", "Ru", "Ru", "Ru", "Ru", "Ru", "Ru", "Ru", "Ru", "Ru", "Ru", "Ru", "Ru", "Ru", "Ru", "Ru", "Ru", "Ru", "Ru", "Ru", "Ru", "Ru", "Ru", "Ru", "Ru", "Ru", "Ru", "Ru", "Ru", "Ru", "Ru", "Ru", "Ru", "Ru", "Ru", "Ru", "Ru", "Ru", "Ru", "Ru", "Ru", "Ru", "Ru", "Ru", "Ru", "Ru", "Ru", "Ru", "Ru", "Ru", "Ru", "Ru", "Ru", "Ru", "Ru", "Ru", "Ru", "Ru", "Ru", "Ru", "Ru", "Ru", "Ru", "Ru", "Ru", "Ru", "Ru", "Ru", "Ru", "Ru", "Ru", "Ru", "Ru", "Ru", "Ru", "Ru", "Ru", "Ru", "Ru", "Ru", "Ru", "Ru", "Ru", "Ru", "Ru", "Ru", "Ru", "Ru"], "positions_A": [[-14.985, -3.108, 22.525], [-15.035, -0.982, 24.213], [-12.253, -2.411, 19.423], [-16.93, -0.014, 22.534], [-16.894, 2.368, 23.784], [-15.097, 0.774, 19.53], [-10.994, -3.123, 22.548], [-11.175, -1.055, 24.298], [-8.544, -1.368, 19.502], [-13.068, -0.088, 22.623], [-13.092, 2.289, 23.887], [-11.748, 0.738, 19.482], [-14.933, 3.377, 22.21], [-14.904, 5.543, 23.846], [-12.766, 4.488, 19.52], [-9.342, 0.116, 22.7], [-9.228, 2.31, 24.259], [-8.043, 1.74, 19.521], [-11.021, 3.323, 22.496], [-11.091, 5.526, 24.072], [-9.422, 4.718, 19.428], [-5.582, 0.219, 22.441], [-5.369, 2.322, 24.126], [-3.546, 1.507, 19.536], [-7.35, 3.456, 22.692], [-7.339, 5.66, 24.251], [-5.224, 4.421, 19.423], [-9.175, 6.706, 22.578], [-9.247, 8.918, 24.112], [-7.093, 8.499, 19.438], [-9.228, -5.294, 17.642], [-11.395, -3.887, 17.688], [-6.882, -3.949, 17.51], [-9.121, -2.465, 17.478], [-11.293, -0.924, 17.685], [-4.626, -2.681, 17.499], [-6.859, -1.254, 17.659], [-8.95, 0.329, 17.703], [-11.181, 1.833, 17.481], [-2.325, -1.347, 17.506], [-4.481, 0.194, 17.695], [-6.72, 1.678, 17.492], [-8.852, 3.084, 17.669], [-0.031, 0.025, 17.506], [-2.247, 1.487, 17.487], [-4.397, 2.886, 17.687], [-6.636, 4.49, 17.505], [-2.178, 4.29, 17.495], [-4.301, 5.897, 17.687], [-2.046, 7.199, 17.68], [-9.858, -3.856, 15.481], [-12.053, -2.368, 15.481], [-7.569, -2.534, 15.481], [-9.763, -1.047, 15.481], [-11.957, 0.441, 15.481], [-5.279, -1.212, 15.481], [-7.473, 0.275, 15.481], [-9.668, 1.763, 15.481], [-11.862, 3.25, 15.481], [-2.989, 0.11, 15.481], [-5.184, 1.597, 15.481], [-7.378, 3.085, 15.481], [-9.572, 4.572, 15.481], [-0.7, 1.432, 15.481], [-2.894, 2.919, 15.481], [-5.088, 4.407, 15.481], [-7.283, 5.894, 15.481], [-2.798, 5.728, 15.481], [-4.993, 7.216, 15.481], [-2.703, 8.538, 15.481], [-9.159, -5.288, 13.361], [-11.353, -3.801, 13.361], [-6.869, -3.966, 13.361], [-9.063, -2.479, 13.361], [-11.258, -0.992, 13.361], [-4.579, -2.644, 13.361], [-6.774, -1.157, 13.361], [-8.968, 0.33, 13.361], [-11.162, 1.818, 13.361], [-2.29, -1.322, 13.361], [-4.484, 0.165, 13.361], [-6.678, 1.652, 13.361], [-8.873, 3.14, 13.361], [0.0, 0.0, 13.361], [-2.194, 1.487, 13.361], [-4.389, 2.974, 13.361], [-6.583, 4.462, 13.361], [-2.099, 4.296, 13.361], [-4.293, 5.784, 13.361], [-2.003, 7.106, 13.361], [-9.858, -3.856, 11.219], [-12.053, -2.368, 11.219], [-7.569, -2.534, 11.219], [-9.763, -1.047, 11.219], [-11.957, 0.441, 11.219], [-5.279, -1.212, 11.219], [-7.473, 0.275, 11.219], [-9.668, 1.763, 11.219], [-11.862, 3.25, 11.219], [-2.989, 0.11, 11.219], [-5.184, 1.597, 11.219], [-7.378, 3.085, 11.219], [-9.572, 4.572, 11.219], [-0.7, 1.432, 11.219], [-2.894, 2.919, 11.219], [-5.088, 4.407, 11.219], [-7.283, 5.894, 11.219], [-2.798, 5.728, 11.219], [-4.993, 7.216, 11.219], [-2.703, 8.538, 11.219], [-9.159, -5.288, 9.088], [-11.353, -3.801, 9.088], [-6.869, -3.966, 9.088], [-9.063, -2.479, 9.088], [-11.258, -0.992, 9.088], [-4.579, -2.644, 9.088], [-6.774, -1.157, 9.088], [-8.968, 0.33, 9.088], [-11.162, 1.818, 9.088], [-2.29, -1.322, 9.088], [-4.484, 0.165, 9.088], [-6.678, 1.652, 9.088], [-8.873, 3.14, 9.088], [0.0, 0.0, 9.088], [-2.194, 1.487, 9.088], [-4.389, 2.974, 9.088], [-6.583, 4.462, 9.088], [-2.099, 4.296, 9.088], [-4.293, 5.784, 9.088], [-2.003, 7.106, 9.088], [-9.858, -3.856, 7.047], [-12.053, -2.368, 7.047], [-7.569, -2.534, 7.047], [-9.763, -1.047, 7.047], [-11.957, 0.441, 7.047], [-5.279, -1.212, 7.047], [-7.473, 0.275, 7.047], [-9.668, 1.763, 7.047], [-11.862, 3.25, 7.047], [-2.989, 0.11, 7.047], [-5.184, 1.597, 7.047], [-7.378, 3.085, 7.047], [-9.572, 4.572, 7.047], [-0.7, 1.432, 7.047], [-2.894, 2.919, 7.047], [-5.088, 4.407, 7.047], [-7.283, 5.894, 7.047], [-2.798, 5.728, 7.047], [-4.993, 7.216, 7.047], [-2.703, 8.538, 7.047]]}}], "notes_on_the_results": {"notes": ["a bond in the sheet has changed by over 10%, so the barriers only say where the free sheet's edges would lie"]}, "run_times": ["starting structure from the learned potential PET-MAD, 2 runs (130 to 150 atoms): 184 to 195 s each on 16 vCPUs (AMD EPYC).", "r²SCAN+rVV10 relaxation in our DFT code, 2 runs (130 to 150 atoms): 828 to 1,114 s each on 60 vCPUs (AMD EPYC, Intel Xeon).", "r²SCAN+rVV10 single point in our DFT code, 2 runs (130 to 150 atoms): 213 to 412 s each on 60 vCPUs (AMD EPYC).", "r²SCAN+rVV10 single points on the whole and its two parts in our DFT code, 2 runs (130 to 150 atoms): 436 to 478 s each on 60 vCPUs (AMD EPYC, Intel Xeon)."]}